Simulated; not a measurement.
{"material": "amorphous Fe₇₄B₁₆Zr₁₀", "nominal_atomic_percent": {"B": 16.0, "Fe": 74.0, "Zr": 10.0}, "how_its_cells_were_made": "The learned potential PET-OMat-S 1.0 cooled 4 melts of about 100 atoms (starting temperature 3200 to 3500 K) at 88 to 97 K/ps, with its pressure corrected to DFT's, to 45% of their starting temperature, and then to 300 K in a few ps. VASP, in r²SCAN at one k-point, with collinear spin from a ferromagnetic start, then relaxed each glass's atoms and volume at 0 K. So fast a quench leaves more disorder than a real glass has, and the composition may really crystallise or unmix.", "cell": "Number 2 of 4. One cell's values scatter about the glass's.", "atoms_in_the_cell": {"B": 16, "Fe": 74, "Zr": 10}, "structure": {"method": "A learned potential's quench, relaxed in r²SCAN by VASP.", "cubic_cell_side_angstrom": 10.599, "positions_angstrom": {"B": [[0.11, 2.12, 8.65], [8.45, 9.76, 6.61], [9.58, 6.7, 1.62], [1.43, 8.42, 0.62], [4.46, 5.57, 5.68], [7.57, 7.76, 3.84], [1.9, 9.12, 3.87], [0.9, 8.62, 9.54], [4.4, 7.37, 1.82], [7.17, 2.42, 4.18], [3.3, 8.23, 7.84], [3.19, 2.34, 2.43], [8.3, 10.27, 8.47], [6.21, 1.67, 1.78], [9.38, 9.81, 1.82], [6.93, 6.81, 6.93]], "Fe": [[4.98, 7.62, 6.49], [6.78, 2.3, 10.5], [9.86, 8.49, 0.16], [6.57, 4.74, 0.32], [1.69, 1.23, 7.35], [8.78, 0.04, 10.49], [6.31, 0.51, 3.57], [1.21, 7.12, 7.95], [2.37, 1.58, 0.7], [2.07, 10.53, 5.41], [5.08, 2.6, 3.34], [4.1, 9.69, 4.24], [7.79, 4.26, 8.77], [5.01, 9.08, 0.65], [8.48, 6.25, 10.5], [7.53, 8.55, 9.87], [1.57, 9.47, 7.69], [7.14, 0.61, 7.11], [9.72, 8.74, 8.23], [2.45, 6.67, 1.76], [2.01, 5.01, 8.71], [4.33, 5.97, 0.07], [0.35, 5.32, 2.36], [8.89, 6.49, 8.12], [10.58, 2.17, 0.17], [3.94, 6.13, 7.99], [0.06, 10.5, 3.39], [6.24, 7.13, 0.74], [6.92, 10.31, 1.37], [8.24, 5.36, 6.07], [2.97, 8.97, 2.03], [0.62, 10.52, 1.03], [6.3, 6.54, 4.8], [5.77, 1.73, 5.58], [8.15, 8.17, 1.76], [2.71, 7.42, 9.83], [9.81, 0.77, 7.13], [7.61, 5.94, 2.46], [6.03, 4.94, 7.01], [0.3, 8.26, 2.39], [5.84, 8.52, 2.93], [6.06, 4.21, 4.74], [6.54, 9.3, 5.28], [10.3, 4.3, 9.61], [4.71, 3.12, 1.01], [0.85, 2.71, 2.44], [6.22, 0.06, 9.38], [6.92, 3.57, 2.33], [9.48, 6.82, 3.82], [4.98, 8.3, 9.05], [8.61, 1.92, 8.88], [5.19, 5.51, 2.45], [10.49, 6.51, 6.04], [7.9, 2.94, 6.38], [6.92, 8.76, 7.65], [8.41, 0.91, 5.07], [2.2, 0.51, 2.89], [2.62, 8.2, 5.86], [1.46, 6.97, 4.02], [0.19, 0.15, 9.25], [4.3, 1.8, 9.54], [0.49, 6.49, 0.03], [3.49, 1.53, 4.59], [2.36, 5.82, 6.12], [0.71, 4.72, 4.68], [6.07, 2.44, 8.02], [4.46, 0.56, 1.86], [6.36, 6.36, 8.94], [2.0, 2.65, 9.17], [8.32, 7.8, 5.81], [8.42, 9.59, 3.66], [4.86, 4.12, 9.22], [3.96, 7.13, 4.01], [9.03, 4.13, 1.01]], "Zr": [[3.59, 3.35, 6.8], [8.97, 4.04, 3.95], [8.77, 1.55, 2.24], [10.54, 9.11, 5.51], [4.39, 10.47, 7.07], [3.07, 4.47, 3.72], [0.52, 1.96, 4.92], [10.5, 4.01, 7.16], [2.96, 10.09, 9.88], [2.26, 4.28, 0.65]]}}, "density": {"method": "The volume that VASP's r²SCAN gave after the learned potential's quench.", "known_error": "Against 31 measured amorphous metals it was 3% high on average, and its root-mean-square error in a change was 9%.", "g_per_cm3": 7.28}}